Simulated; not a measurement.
{"film": "amorphous In–Ga–Zn oxide (In:Ga:Zn = 3:2:1)", "defect": "one added H", "method": "Plane-wave PAW DFT in VASP 6.6.1, with the potentials In_d, Ga_d_GW, Zn, O and H, at 450 eV, in a periodic amorphous cell of about 72 metal atoms, made self-consistent at the one k-point (¼, ¼, ¼). Each run begins with a rough one in PBEsol, which in a charged cell gives a BRMIX warning, as it starts from neutral atoms. Every run is a single point at a structure that r²SCAN relaxed in our DFT code, in a cell that a learned potential had quenched. A defect's structure is a minimum from a search about one site. It needn't be the lowest there, nor its charge the stable one. The cell has one defect for about 100 O, and a uniform background cancels any charge. Its O are matched to the perfect film's by the least movement, which also names any vacant site, and a distance from the defect is from the nearest of that site and its H. r²SCAN and LAK are meta-GGAs, and HSE06 is a screened hybrid. A shift is a core electron's binding energy, as XPS sees it, less its element's mean in the perfect cell. An initial-state shift has no hole, and is that of the depth of r²SCAN's 1s level, for the metals too. A shift with the hole comes from the cost in total energy of taking an electron from one atom's O 1s, In 3d, Ga 2p or Zn 2p shell and out of the cell, while the valence electrons relax, without spin, and the atoms and the other core electrons are held. That cost less the 1s level's depth is set against its mean over eight O, or two atoms of that metal, drawn at random from the perfect cell, and the difference is added to the initial-state shift. A defect's cell is aligned with the perfect one on the levels of the half of the atoms that lie furthest from the defect. The atoms described are any hydroxyl's O, the nearest metal to any H on metal and, where electrons are trapped, the nearby metal or pair of metals whose spheres gain most s electrons in r²SCAN. Beside an H, those must also match the metals that hold the electrons in our DFT code. If that leaves no O or no metal, the most changed one is added, which is that within 4 Å whose 1s level the defect moves most, up or down. In, Ga and Zn count as bonded to O within 2.65, 2.35 and 2.5 Å, and to H within 2.45, 2.2 and 2.25, and H to O within 1.3.", "film's_making": "The film is modelled by 8 cubic, periodic and stoichiometric cells of 174 atoms, with no surface and no hydrogen of their own. A learned potential cooled each from a melt, at 10 K/ps from 1,900 to 700 K, at no pressure. r²SCAN relaxed the cells to zero pressure, though a cube keeps a shear stress of about 1 GPa, and aged them: it put a vacancy (neutral, and +2) or a proton at each O, or a hydride beside each metal atom, relaxed, undid that and relaxed again, and kept any form that was over 0.04 eV lower with no O–O or metal–metal bond. A wider search can still find lower ones. A sputtered or ALD film isn't made so, and its structure may differ.", "known_errors": "An initial-state shift can have the wrong sign beside a defect: in our first 450 or so defects, r²SCAN's hole added 0.4 to 1.0 eV at a hydroxyl, and took 0.3 to 1.0 eV from a metal with trapped electrons, 0.2 ± 0.1 from a hydride's metal and 0.1 ± 0.2 from an O beside a vacancy. Beside a charged defect that was alone, with no free carriers, the shifts would be roughly 0.2 eV higher for each positive charge and lower for each negative one, which can be 100% of them, and that isn't added. The few drawn atoms leave the zero of the shifts with a hole unsure by about 0.04 eV, or 8% of a shift of 0.5 eV. In five defects' cells, a cutoff of 600 eV or four k-points moved r²SCAN's shifts by at most 0.01 eV, or 2% of their mean size. Between gases, such shifts were within about 5% of those of PySCF with all electrons, though each metal had only two or three gases. No larger cell was tried, and no second code has repeated a film.", "lab_check": "Against hydroxyls' measured O 1s shifts in eight crystalline hydroxides and oxyhydroxides, r²SCAN's were 14% (0.16 eV) off on average, mostly too small, which passes our bar of 25%. LAK's and HSE06's were 12% off. In amorphous InGaZnO₄, ZnGa₂O₄ and ZnAl₂O₄, seven separations of O 1s from a metal's line, less the same in that metal's own oxide, were 92% (0.23 eV) off in r²SCAN, which misses that bar, though the sources themselves scatter by 0.1 to 0.3 eV. The shifts of metal–metal bonds in GaSe and InSe had the right sign and were 33% too small, but are too few for a test. No shift at a vacancy or a hydride was checked.", "series": "XPS shifts: added H atoms in amorphous In–Ga–Zn oxide (In:Ga:Zn = 3:2:1)", "cell": {"name": "cell 6, site 85", "atoms_with_no_defect": "In36 Ga24 Zn12 O102", "side_Å": 13.09, "film's_density_g/cm³": 6.15}, "charge": "−1", "hydrogen_is": "a hydroxyl", "atoms_within_4_Å_of_the_defect_or_described_below,_by_their_numbers_in_this_cell,_xyz_in_Å": "H 174: 0.00 0.00 0.00; O 122: -0.73 -0.71 -0.07; O 85: 1.22 0.99 -0.05; Ga 48: -0.88 -0.69 -2.05; Ga 53: -2.17 -0.29 1.18; In 18: 2.28 -0.79 -0.60; O 161: 0.98 -1.04 -2.20; In 3: 0.45 2.03 1.63; O 155: -1.11 1.21 -2.08; O 80: 1.80 -1.76 1.29; In 30: -0.20 -2.60 1.35; O 119: -1.49 1.45 2.15; In 2: 0.77 2.42 -1.63; O 170: -1.21 -1.18 2.51; O 131: -0.13 3.42 0.12; Zn 66: -2.76 1.81 -1.27; O 82: -3.47 0.88 0.48; O 138: 1.03 0.85 3.37; Zn 63: 2.32 -0.58 2.81; O 113: -3.13 -1.83 0.67; In 4: -2.74 -2.29 -3.16", "about_this_form": ["A wider search in r²SCAN has since found a lower form at this site and charge.", "Its H is bonded as at charge +1, and metals nearby trap the two further electrons. Except in Ga-rich films with no In, such forms nearly always lie over their site's form at +1 in HSE06, even with the Fermi level at the conduction edge.", "The film doesn't go back once this defect is undone, so its changes include a lasting rearrangement."], "atoms": [{"line": "O 1s of atom 122", "is": "a hydroxyl's O", "neighbours_(and_how_many_O_each_metal_has)": "Ga at 1.96 Å (5 O), Ga at 1.98 Å (3 O), In at 2.42 Å (5 O); H at 1.019 Å", "from_the_defect_Å": 1.02, "in_the_perfect_film": "Ga at 1.82 Å (4 O), In at 2.07 Å (5 O), In at 2.27 Å (5 O)", "moved_from_there_Å": 3.28, "initial-state_shift_in_r²SCAN_eV": 0.79, "of_which_the_change_from_the_perfect_film_eV": 1.21, "shift_with_the_hole_eV": {"r²SCAN": 1.31, "LAK": 1.41, "HSE06": 1.32}}, {"line": "Ga 2p of atom 48", "is": "a metal with a share of the trapped electrons", "neighbours": "O at 1.90, 1.92 and 1.98 Å; nearest metal In at 2.69 Å", "from_the_defect_Å": 2.34, "in_the_perfect_film": "O at 1.81, 1.82, 1.85 and 1.86 Å; nearest metal In at 3.16 Å", "moved_from_there_Å": 0.53, "s_electrons_gained_in_r²SCAN": 0.11, "initial-state_shift_in_r²SCAN_eV": 0.08, "of_which_the_change_from_the_perfect_film_eV": 0.54, "shift_with_the_hole_eV": {"r²SCAN": -0.42, "LAK": -0.43, "HSE06": -0.44}}, {"line": "In 3d of atom 4", "is": "a metal with a share of the trapped electrons", "neighbours": "O at 2.12, 2.20, 2.21 and 2.34 Å; nearest metal Ga at 2.69 Å", "from_the_defect_Å": 4.77, "in_the_perfect_film": "O at 2.07, 2.07, 2.14, 2.19 and 2.19 Å; nearest metal Ga at 3.15 Å", "moved_from_there_Å": 0.22, "s_electrons_gained_in_r²SCAN": 0.1, "initial-state_shift_in_r²SCAN_eV": 0.32, "of_which_the_change_from_the_perfect_film_eV": 0.17, "shift_with_the_hole_eV": {"r²SCAN": -0.05, "LAK": -0.08, "HSE06": -0.1}}], "other_atoms_within_4_Å": {"columns": "the atom (and its neighbours), its distance from the defect in Å, its initial-state shift in r²SCAN, and the change in that from the perfect film, in eV", "rows": ["O 85 (In3) 1.57 -0.13 0.32", "Ga 53 (5 O, was 4 O) 2.49 -0.36 -0.18", "In 18 (5 O) 2.49 -0.18 0.31", "O 161 (In2Ga) 2.62 -0.11 -0.09", "In 3 (5 O) 2.65 -0.14 -0.11", "O 155 (InGaZn) 2.65 -0.07 0.13", "O 80 (In3Zn) 2.83 0.32 0.07", "In 30 (5 O, was 6 O) 2.94 0.17 0.26", "O 119 (In2Ga) 2.99 -0.31 -0.70", "In 2 (6 O) 3.02 -0.09 0.16", "O 170 (In2Ga) 3.03 -0.51 -0.14", "O 131 (In3Zn) 3.43 -0.67 0.07", "Zn 66 (4 O) 3.53 0.20 -0.02", "O 82 (InGaZn2, was Ga2Zn) 3.62 -0.21 -0.50", "O 138 (In3Zn) 3.62 0.44 -0.14", "Zn 63 (4 O) 3.69 0.13 0.11", "O 113 (Ga2, was InGa2) 3.69 -1.13 -1.09"]}, "initial-state_shifts_in_r²SCAN_of_the_cell's_101_O_other_than_a_hydroxyl's": {"mean_change_from_the_perfect_film_of_the_10_within_4_Å_eV": -0.21, "greatest_eV": {"here": 0.75, "at_the_same_sites_in_the_perfect_film": 0.77}, "number_over_+0.8_eV": {"here": 0, "at_the_same_sites_in_the_perfect_film": 0}}, "rough_addition_to_the_shifts_beside_the_defect_if_it_were_alone,_with_no_background_or_free_carriers,_as_a_point_charge_in_the_film's_calculated_static_permittivity_eV": -0.19, "mean_seconds_for_one_hole_on_16_vCPUs,_with_the_last_two_starting_from_r²SCAN's_orbitals": {"the start in PBEsol": 340, "r²SCAN": 435, "LAK": 600, "HSE06": 3073}, "run_times": ["r²SCAN ground state, with core levels and field gradients, in VASP, 2 runs (174 to 175 atoms): 574 to 1,007 s each on 16 vCPUs (AMD EPYC, Intel Xeon).", "single points with a core hole in r²SCAN, then LAK, then HSE06, in VASP, 3 runs (175 atoms): 3,737 to 4,824 s each on 16 vCPUs (AMD EPYC).", "LAK ground state, with core levels and field gradients, in VASP (175 atoms): 632 s on 16 vCPUs (AMD EPYC).", "HSE06 ground state, with core levels and field gradients, in VASP (175 atoms): 3,172 s on 16 vCPUs (Intel Xeon)."]}